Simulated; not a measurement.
{"series": "Permittivity and gap: rutile TiO₂ with 1 Al for Ti in 8 formula units, made neutral, in the lowest arrangement found, as a (101) film clamped to the lattice of RuO₂", "what_changes": "what makes it neutral", "about": "These values are gathered from the members' own records, and the series may have further members that aren't given here. A pair of members is compared in the methods that have both. The methods disagree on it if two put it in opposite orders, each by more than any stated margin, and it's otherwise too close to tell if one is within that margin. Signs are counted likewise. A percentage is null where the mean size is within the margin. Agreement between methods doesn't show that they're right.", "quantities": [{"quantity": "1000 over the static permittivity normal to the film", "methods_and_checks": ["DFT in VASP at 0 K, in small ordered cells, from structures that the learned potential PET-MAD proposed. Each functional has its own relaxations. A ferroelectric cell's permittivity is that of one frozen domain. So a dopant or strain that makes it more polar can lower it here, and yet raise it at room temperature, by bringing the Curie point nearer. No such permittivity has a check against measurements. Of the checks against measurements that bear on such cells, r²SCAN+rVV10 passed 1 and missed 4, as the members' records say. It missed the check of changes with doping and alloying. A doped cell is one arrangement in one shape of cell, either of which can decide the sign of a change. Undoped rutile TiO₂ is much too soft here. Its permittivity in r²SCAN+rVV10 is about 270 along a and 440 along c, against a measured 90 and 167 at room temperature, and 115 and 251 at 4 K (Samara and Peercy). So it probably turns polar too readily with strain or dopants. In PBEsol even the stress-free crystal distorts, by its vibration at (½, ½, ¼), which the real one doesn't."], "members": [{"member": "1 F for O", "note": "By formal charges, its ions' shifts give a polarisation in µC/cm² of 9 in r²SCAN+rVV10, 9.8 in PBEsol and 8.5 in the LDA. Its own record lists a doubt.", "r²SCAN+rVV10": 10.5, "PBEsol": 8.3, "LDA": 10.6}, {"member": "1 Ta for Ti", "note": "As the cell repeats, its added Al and Ta atoms form endless rows of sites under 4.7 Å apart. By formal charges, its ions' shifts give a polarisation in µC/cm² of 6.9 in r²SCAN+rVV10, 7.9 in PBEsol and 6.8 in the LDA. Its own record lists a doubt.", "r²SCAN+rVV10": 9.5, "PBEsol": 7.7, "LDA": 9.8}, {"member": "1 interstitial H", "note": "By formal charges, its ions' shifts give a polarisation in µC/cm² of 8.7 in r²SCAN+rVV10, 9.3 in PBEsol and 7.4 in the LDA. Since the film keeps the shear of its dopants' order, lengths in its plane differ by up to 1.4% in r²SCAN+rVV10 from those of an unsheared film on that electrode, whose permittivity could differ by tens of percent. Its own record lists a doubt.", "r²SCAN+rVV10": 8.6, "PBEsol": 6.4, "LDA": 8.7}], "agreement": {"margin": 0.3, "all methods": {"on_each_member's_sign": {"agree": 3, "disagree": 0}, "on_each_pair's_order": {"agree": 3, "disagree": 0}}, "PBEsol against r²SCAN+rVV10": {"on_each_member's_sign": {"agree": 3, "disagree": 0}, "on_each_pair's_order": {"agree": 3, "disagree": 0}, "mean_difference": -2.07, "mean_absolute_difference_as_percent_of_the_mean_size": 21.7, "mean_absolute_difference_in_changes_between_members_as_percent_of_their_mean_size": 21.1}, "LDA against r²SCAN+rVV10": {"on_each_member's_sign": {"agree": 3, "disagree": 0}, "on_each_pair's_order": {"agree": 3, "disagree": 0}, "mean_difference": 0.167, "mean_absolute_difference_as_percent_of_the_mean_size": 1.7, "mean_absolute_difference_in_changes_between_members_as_percent_of_their_mean_size": 10.5}}}, {"quantity": "1000 over the mean static permittivity", "methods_and_checks": ["DFT in VASP at 0 K, in small ordered cells, from structures that the learned potential PET-MAD proposed. Each functional has its own relaxations. A ferroelectric cell's permittivity is that of one frozen domain. So a dopant or strain that makes it more polar can lower it here, and yet raise it at room temperature, by bringing the Curie point nearer. No such permittivity has a check against measurements. Of the checks against measurements that bear on such cells, r²SCAN+rVV10 passed 1 and missed 4, as the members' records say. It missed the check of changes with doping and alloying. A doped cell is one arrangement in one shape of cell, either of which can decide the sign of a change. Undoped rutile TiO₂ is much too soft here. Its permittivity in r²SCAN+rVV10 is about 270 along a and 440 along c, against a measured 90 and 167 at room temperature, and 115 and 251 at 4 K (Samara and Peercy). So it probably turns polar too readily with strain or dopants. In PBEsol even the stress-free crystal distorts, by its vibration at (½, ½, ¼), which the real one doesn't."], "members": [{"member": "1 F for O", "note": "By formal charges, its ions' shifts give a polarisation in µC/cm² of 9 in r²SCAN+rVV10, 9.8 in PBEsol and 8.5 in the LDA. Its own record lists a doubt.", "r²SCAN+rVV10": 11.7, "PBEsol": 10.0, "LDA": 11.6}, {"member": "1 Ta for Ti", "note": "As the cell repeats, its added Al and Ta atoms form endless rows of sites under 4.7 Å apart. By formal charges, its ions' shifts give a polarisation in µC/cm² of 6.9 in r²SCAN+rVV10, 7.9 in PBEsol and 6.8 in the LDA. Its own record lists a doubt.", "r²SCAN+rVV10": 9.9, "PBEsol": 8.8, "LDA": 10.2}, {"member": "1 interstitial H", "note": "By formal charges, its ions' shifts give a polarisation in µC/cm² of 8.7 in r²SCAN+rVV10, 9.3 in PBEsol and 7.4 in the LDA. Since the film keeps the shear of its dopants' order, lengths in its plane differ by up to 1.4% in r²SCAN+rVV10 from those of an unsheared film on that electrode, whose permittivity could differ by tens of percent. Its own record lists a doubt.", "r²SCAN+rVV10": 9.7, "PBEsol": 7.6, "LDA": 10.2}], "agreement": {"margin": 0.3, "all methods": {"on_each_member's_sign": {"agree": 3, "disagree": 0}, "on_each_pair's_order": {"agree": 2, "disagree": 0, "too_close_to_tell": 1}}, "PBEsol against r²SCAN+rVV10": {"on_each_member's_sign": {"agree": 3, "disagree": 0}, "on_each_pair's_order": {"agree": 2, "disagree": 0, "too_close_to_tell": 1}, "mean_difference": -1.63, "mean_absolute_difference_as_percent_of_the_mean_size": 15.7, "mean_absolute_difference_in_changes_between_members_as_percent_of_their_mean_size": 50.0}, "LDA against r²SCAN+rVV10": {"on_each_member's_sign": {"agree": 3, "disagree": 0}, "on_each_pair's_order": {"agree": 2, "disagree": 0, "too_close_to_tell": 1}, "mean_difference": 0.233, "mean_absolute_difference_as_percent_of_the_mean_size": 2.9, "mean_absolute_difference_in_changes_between_members_as_percent_of_their_mean_size": 30.0}}}, {"quantity": "the permittivity between fields of ±1 MV/cm normal to the film", "methods_and_checks": ["DFT in VASP at 0 K, in small ordered cells, from structures that the learned potential PET-MAD proposed. Each functional has its own relaxations. Of the checks against measurements that bear on such cells, r²SCAN+rVV10 passed none and missed 1, as the members' records say. A doped cell is one arrangement in one shape of cell, either of which can decide the sign of a change."], "members": [{"member": "1 F for O", "note": "Its own record lists a doubt.", "r²SCAN+rVV10": 92.9, "PBEsol": 113.0, "LDA": 92.9}, {"member": "1 Ta for Ti", "note": "As the cell repeats, its added Al and Ta atoms form endless rows of sites under 4.7 Å apart. Its own record lists a doubt.", "r²SCAN+rVV10": 103.0, "PBEsol": 124.0, "LDA": 101.0}, {"member": "1 interstitial H", "note": "Since the film keeps the shear of its dopants' order, lengths in its plane differ by up to 1.4% in r²SCAN+rVV10 from those of an unsheared film on that electrode, whose permittivity could differ by tens of percent. Its own record lists a doubt.", "r²SCAN+rVV10": 118.0, "PBEsol": 151.0, "LDA": 111.0}], "agreement": {"margin": 3.3, "all methods": {"on_each_member's_sign": {"agree": 3, "disagree": 0}, "on_each_pair's_order": {"agree": 3, "disagree": 0}}, "PBEsol against r²SCAN+rVV10": {"on_each_member's_sign": {"agree": 3, "disagree": 0}, "on_each_pair's_order": {"agree": 3, "disagree": 0}, "mean_difference": 24.7, "mean_absolute_difference_as_percent_of_the_mean_size": 23.6, "mean_absolute_difference_in_changes_between_members_as_percent_of_their_mean_size": 51.4}, "LDA against r²SCAN+rVV10": {"on_each_member's_sign": {"agree": 3, "disagree": 0}, "on_each_pair's_order": {"agree": 3, "disagree": 0}, "mean_difference": -3.0, "mean_absolute_difference_as_percent_of_the_mean_size": 2.9, "mean_absolute_difference_in_changes_between_members_as_percent_of_their_mean_size": 27.9}}}, {"quantity": "the gap, in eV", "methods_and_checks": ["DFT in VASP at 0 K, in small ordered cells, from structures that the learned potential PET-MAD proposed. Each functional has its own relaxations, but for the hybrids and any G₀W₀, which are on the r²SCAN+rVV10 structures. Of the checks against measurements that bear on such cells, HSE06 passed 1 and missed none, as the members' records say. A doped cell is one arrangement in one shape of cell, either of which can decide the sign of a change."], "members": [{"member": "1 F for O", "note": "Its own record lists a doubt.", "r²SCAN+rVV10": 2.47, "PBEsol": 2.1, "LDA": 2.08, "HSE06": 3.68, "dielectric-dependent hybrid": 3.47}, {"member": "1 Ta for Ti", "note": "As the cell repeats, its added Al and Ta atoms form endless rows of sites under 4.7 Å apart. Its own record lists a doubt.", "r²SCAN+rVV10": 2.4, "PBEsol": 2.03, "LDA": 2.01, "HSE06": 3.62, "dielectric-dependent hybrid": 3.38}, {"member": "1 interstitial H", "note": "Since the film keeps the shear of its dopants' order, lengths in its plane differ by up to 1.4% in r²SCAN+rVV10 from those of an unsheared film on that electrode, whose permittivity could differ by tens of percent. Its own record lists a doubt.", "r²SCAN+rVV10": 2.6, "PBEsol": 2.24, "LDA": 2.26, "HSE06": 3.8, "dielectric-dependent hybrid": 3.55}], "agreement": {"margin": 0.02, "all methods": {"on_each_member's_sign": {"agree": 3, "disagree": 0}, "on_each_pair's_order": {"agree": 3, "disagree": 0}}, "PBEsol against r²SCAN+rVV10": {"on_each_member's_sign": {"agree": 3, "disagree": 0}, "on_each_pair's_order": {"agree": 3, "disagree": 0}, "mean_difference": -0.367, "mean_absolute_difference_as_percent_of_the_mean_size": 14.7, "mean_absolute_difference_in_changes_between_members_as_percent_of_their_mean_size": 5.0}, "LDA against r²SCAN+rVV10": {"on_each_member's_sign": {"agree": 3, "disagree": 0}, "on_each_pair's_order": {"agree": 3, "disagree": 0}, "mean_difference": -0.373, "mean_absolute_difference_as_percent_of_the_mean_size": 15.0, "mean_absolute_difference_in_changes_between_members_as_percent_of_their_mean_size": 25.0}, "HSE06 against r²SCAN+rVV10": {"on_each_member's_sign": {"agree": 3, "disagree": 0}, "on_each_pair's_order": {"agree": 3, "disagree": 0}, "mean_difference": 1.21, "mean_absolute_difference_as_percent_of_the_mean_size": 48.6, "mean_absolute_difference_in_changes_between_members_as_percent_of_their_mean_size": 10.0}, "dielectric-dependent hybrid against r²SCAN+rVV10": {"on_each_member's_sign": {"agree": 3, "disagree": 0}, "on_each_pair's_order": {"agree": 3, "disagree": 0}, "mean_difference": 0.977, "mean_absolute_difference_as_percent_of_the_mean_size": 39.2, "mean_absolute_difference_in_changes_between_members_as_percent_of_their_mean_size": 25.0}}}]}